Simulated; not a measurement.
{"formula": "CoNiGa2", "space_group": "P4/mmm", "property": "plasma frequency and Fermi velocity", "method": {"name": "r²SCAN", "program": "The DFT code and BoltzTraP2 26.3.1", "known_error": "In our tests on 28 metals, its plasma frequencies missed the measured ones by 13% in the median and were mostly too high, most of all in the magnets Fe and FeSn, at 1.7 and 2.6 times the measured."}, "notes": ["BoltzTraP2 interpolated the bands from 384 irreducible k-points. The sums over the Fermi surface are at 300 K, without spin–orbit coupling. The plasma frequency is Drude's, unscreened. All electrons are taken to have one mean free path λ, which isn't calculated. Correlations that make electrons heavier are left out.", "These are the figures of the magnetic order that is given, and can change much with that order.", "The remaining notes are on the crystal's structure and ground state.", "r²SCAN puts the magnetic metals Cr, Fe and Co too low in energy beside many of their compounds, so one that has been made can seem unstable, most of all where that element is among its competing phases.", "r²SCAN can give a metal moments that are too large, or that the real one lacks, and can choose the wrong order."], "values": {"plasma_frequency_eV": 6.28, "rms_fermi_velocity_1e5_m_per_s": 8.15, "resistivity_times_mean_free_path_1e-16_ohm_m2": 10.5, "lowest_plasma_frequency_eV": 6.26, "highest_plasma_frequency_eV": 6.33, "resistivity_times_mean_free_path_along_best_axis_1e-16_ohm_m2": 10.3, "resistivity_times_mean_free_path_along_worst_axis_1e-16_ohm_m2": 10.6, "spin_polarisation_of_current_percent": 54}, "structure": {"cell": {"a": 4.023, "c": 2.937}, "sites": [["Co", "1a", 0, 0, 0], ["Ni", "1c", 0.5, 0.5, 0], ["Ga", "2e", 0, 0.5, 0.5]], "relaxed_in": "r²SCAN", "starting_structure": "a calculated one from the Alexandria database"}, "ground_state": {"method": "r²SCAN", "program": "dft", "energy_above_hull_meV_per_atom": 26, "magnetic_order": "ferromagnetic"}, "notes_on_the_results": {"notes": ["The plasma frequency is 6.26 eV in the ab plane and 6.33 along c, with a root mean square of 6.28.", "The resistivity times λ is 10.6 × 10⁻¹⁶ Ω m² in the ab plane and 10.3 along c, with a harmonic mean of 10.5.", "The mean plasma frequency is 5.51 eV for the majority spin and 3.02 eV for the minority spin, which add in squares. In these sums the two spins have 0.16 and 0.11 states per eV and atom, with root-mean-square velocities of 9.22 and 6.20 × 10⁵ m/s. With one relaxation time, the current's spin polarisation is 54%, in favour of the majority spin."]}, "run_times": {"this_property": ["r²SCAN single point with band energies (4 atoms, 4,320 k-points, bands at 150 k-points, spin-polarised): 28 s on 4 vCPUs (AMD EPYC).", "r²SCAN single point with band energies, 2 runs (4 atoms, 4,320 k-points, spin-polarised): 10 s (bands at 384 k-points) and 15 s (bands at 320 k-points) on 16 vCPUs (AMD EPYC).", "BoltzTraP2, band interpolation and Boltzmann transport, 2 runs (4 atoms, 6 bands): 16 s (150 irreducible k-points) and 18 s (384 irreducible k-points) on 4 vCPUs (Intel Xeon).", "Together these used 11 vCPU-minutes."]}}